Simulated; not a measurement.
{"formula": "Y8P3Se4S", "space_group": "R-3m", "property": "relaxed structure and formation energy", "method": {"name": "r²SCAN", "program": "dft", "known_error": "On compounds other than oxides and halides in our tests, it missed measured formation enthalpies by 0.06 eV per atom and volumes by 1.6% on average. Its competing phases and elements may have used any of our builds. Put on one zero, their energies agreed within 0.13 meV per atom in nine of ten, but about one magnetic run in fifty ended in another state."}, "notes": ["A learned potential took the relaxation's first steps, and DFT finished it. No distortion of lower symmetry was looked for, except any that an order of spins or orbitals brings, so the crystal may be unstable against one.", "The hull is built from a list of measured and predicted phases of these elements, in the same method. Most of those were relaxed by a learned potential and then loosely by DFT, which in a few left the potential's cell as it was.", "In our tests the cohesive energies of 22 transition metals missed by 0.4 eV per atom on average, and a compound carries its elements' errors in proportion.", "The states at the Fermi level are averaged over about 0.1 eV.", "A label such as Y1 counts that element's sites, in the structure's order.", "The formation energy is relative to hcp Y (ferromagnetic in r²SCAN, unlike the real metal; the moments lower that metal by about 40 meV per Y atom), black P (measured enthalpies usually start from red P or else from white P, which lies higher), trigonal Se and orthorhombic S₈.", "Our list of phases has no other structure of this formula, so none was compared."], "structure": {"cell": {"a": 8.018, "c": 20.042}, "sites": [["Y", "6c", 0, 0, 0.2424], ["Y", "18h", 0.1645, 0.8355, 0.0908], ["P", "9d", 0.5, 0, 0.5], ["Se", "3a", 0, 0, 0], ["Se", "9e", 0.5, 0, 0], ["S", "3b", 0, 0, 0.5]], "relaxed_in": "r²SCAN", "before_relaxation": {"source": "a calculated one from the Alexandria database", "space_group": "R-3m", "cell": {"a": 8.033, "c": 20.087}, "sites": [["Y", "6c", 0, 0, 0.2425], ["Y", "18h", 0.1646, 0.8354, 0.0908], ["P", "9d", 0.5, 0, 0.5], ["Se", "3a", 0, 0, 0], ["Se", "9e", 0.5, 0, 0], ["S", "3b", 0, 0, 0.5]]}}, "values": {"formation_energy_eV_per_atom": -2.082, "energy_above_hull_meV_per_atom": 0, "cohesive_energy_eV_per_atom": 5.59, "band_gap_eV": 0.0, "states_at_fermi_level_per_eV_per_atom": 0.29, "unenhanced_sommerfeld_coefficient_mJ_per_K2_per_mol_of_atoms": 0.67, "density_g_per_cm3": 5.14, "volume_Å3_per_atom": 23.25, "magnetic_order": "none", "dimensions_of_bonding": 3, "is_polar": false, "nearest_neighbours_Å": {"Y–P": 2.76, "Y–S": 2.79, "Y–Se": 2.92}, "neighbours": {"Y1": "3 P at 2.77 Å and 3 Se at 2.95 Å [YP₃Se₃ octahedron, angles 86 to 93°]", "Y2": "2 P at 2.76 Å, 1 S at 2.79 Å and 3 Se (1 at 2.92 and 2 at 2.96 Å) [YP₂SSe₃ octahedron, angles 85 to 93°]", "P": "6 Y (4 at 2.76 and 2 at 2.77 Å)", "Se1": "6 Y at 2.92 Å", "Se2": "6 Y (2 at 2.95 and 4 at 2.96 Å)", "S": "6 Y at 2.79 Å"}, "shortest_distances_of_other_pairs_Å": {"Y–Y": 3.8}, "lowest_mixture_of_other_formulas": [{"formula": "Y2PSe", "space_group": "R-3m", "share_of_atoms": 0.5, "formation_energy_eV_per_atom": -2.048, "structure_is_by_analogy": true}, {"formula": "Y4PSe2S", "space_group": "P2/m", "share_of_atoms": 0.5, "formation_energy_eV_per_atom": -2.11, "structure_is_from": "Alexandria"}], "energy_above_that_mixture_meV_per_atom": -3}, "notes_on_the_results": {"notes": ["Through its 3 P and 3 Se, Y1 shares edges with 12 Y, and corners with 6 Y (Y–P/Se–Y 180°). Through its 2 P, 3 Se and 1 S, Y2 shares edges with 12 Y, and corners with 6 Y (Y–P/S/Se–Y 180°).", "The relaxed crystal is itself among the listed phases, one from Alexandria.", "No lower state came from starting with parallel spins."]}, "run_times": {"relaxation_and_ground_state": ["The learned potential PET-MAD, first guess at the structure, which DFT may not use (16 atoms): 9 s on 4 vCPUs (AMD EPYC).", "r²SCAN single point, 2 runs (16 atoms): 10 s (108 k-points, light settings) and 14 s (3×3×3 k-mesh, spin-polarised) on 4 vCPUs (AMD EPYC).", "r²SCAN single point, 3 runs (16 atoms): from 7 s (108 k-points, spin-polarised, light settings) to 22 s (700 k-points) on 16 vCPUs (AMD EPYC), summing to 38 s.", "r²SCAN relaxation (16 atoms, 5×5×5 k-mesh, 4 steps): 11 s on 16 vCPUs (AMD EPYC).", "r²SCAN single point with band energies (16 atoms, 5×5×5 k-mesh, bands at 65 k-points): 14 s on 16 vCPUs (AMD EPYC).", "Together these used 19 vCPU-minutes."]}}